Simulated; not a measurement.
{"formula": "NaGdTiO4", "space_group": "P4/nmm", "property": "band gap", "method": {"name": "HSE06, without phonons or spin–orbit coupling", "program": "dft", "known_error": "In our tests on 35 oxides of early transition metals to which it gave over 4 eV, HSE06's gap was always wider than the measured one, mostly an edge of absorption, by 1.0 eV on average."}, "notes": ["HSE06 with spin–orbit coupling isn't set up here for magnets.", "The remaining notes are on the crystal's structure and ground state.", "A real form can lie above another if it is made at high pressure or temperature. DFT can also misrank two forms, as r²SCAN puts rutile above anatase, and hcp Co above bcc.", "r²SCAN can choose the wrong magnetic order, or give one to a crystal that really has none."], "values": {"band_gap_eV": 4.24, "gap_type": "direct", "valence_top_at": "Γ", "conduction_bottom_at": "Γ", "least_direct_gap_eV": 4.24, "band_gap_with_spin_orbit_eV": null}, "structure": {"origin_choice": 2, "cell": {"a": 3.7, "c": 12.826}, "sites": [["Na", "2c", 0.25, 0.25, 0.0828], ["Gd", "2c", 0.25, 0.25, 0.3939], ["Ti", "2c", 0.25, 0.25, 0.7678], ["O", "2c", 0.25, 0.25, 0.5672], ["O", "2c", 0.25, 0.25, 0.9044], ["O", "4f", 0.75, 0.25, 0.2709]], "relaxed_in": "r²SCAN", "starting_structure": "a calculated one from the Materials Project"}, "ground_state": {"method": "r²SCAN", "program": "dft", "energy_above_hull_meV_per_atom": 21, "band_gap_eV": 2.97, "magnetic_order": "antiferromagnetic"}, "notes_on_the_results": {"notes": ["The remaining notes are on the crystal's structure and ground state.", "Another structure of this formula, one from the Materials Project in space group Pbcm, lies 7 meV per atom below the crystal."]}, "run_times": {"this_property": ["HSE06 single point with band energies (14 atoms, 36 k-points, bands at 4 k-points, spin-polarised): 28 s on 16 vCPUs (AMD EPYC)."]}}